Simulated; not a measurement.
{"formula": "Na8Bi2Se", "space_group": "Immm", "property": "Bader charges", "method": {"name": "r²SCAN+rVV10, with Bader's analysis of the density", "program": "our DFT code", "known_error": "In our tests on over 100 crystals, our DFT code's and VASP's mean charges of an element differed by 0.01 e in the median, and by about 0.3 e at most, in perchlorates, where our DFT code's match a calculation with all the electrons."}, "notes": ["A Bader charge is not an oxidation state: in a salt it's usually smaller, and in an alloy it also counts how the atoms share the space.", "Our own script averages the atoms' charges, and gives any maximum of the density on a bond between two like atoms of a non-metal or metalloid to those atoms.", "The values leave out spin–orbit coupling.", "The remaining notes are on the crystal's structure and ground state.", "Without spin–orbit coupling, the gap in r²SCAN+rVV10 of a compound of Pb, Bi or Po can be far wider than the real one, as it is in PbTe and Bi₂Te₃.", "With spin–orbit coupling a gap in r²SCAN+rVV10 is usually too narrow, so it needn't be nearer the real one than the gap without."], "values": {"mean_charges_e": {"Na": 0.78, "Bi": -2.26, "Se": -1.74}, "mean_basin_volumes_Å3": {"Na": 11.6, "Bi": 75.1, "Se": 58.7}}, "structure": {"cell": {"a": 5.337, "b": 6.979, "c": 16.182}, "sites": [["Na", "4g", 0, 0.2559, 0], ["Na", "4i", 0, 0, 0.2007], ["Na", "8l", 0, 0.2453, 0.3611], ["Bi", "4j", 0.5, 0, 0.3251], ["Se", "2b", 0, 0.5, 0.5]], "relaxed_in": "r²SCAN+rVV10", "starting_structure": "a calculated one from the Alexandria database"}, "ground_state": {"method": "r²SCAN+rVV10", "program": "our DFT code", "energy_above_hull_meV_per_atom": 31, "magnetic_order": "none"}, "run_times": {"this_property": ["Our DFT code, r²SCAN+rVV10 single point with Bader charges (11 atoms, 144 k-points): 39 s on 4 vCPUs (Intel Xeon)."]}}